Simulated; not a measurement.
{"formula": "Hf4N3", "space_group": "I4/mmm", "property": "electric field gradients and quadrupole couplings", "method": {"name": "r²SCAN", "program": "dft", "known_error": "In our tests on 74 crystals, 83 quadrupole couplings of various elements lay typically 10% from the measured ones, and within 25% four times in five, though small ones can be far off."}, "notes": ["The gradients are for atoms at rest. Vzz is the tensor's principal value of largest size. A coupling is the size of eQVzz/h, for the isotope's tabulated quadrupole moment Q (Stone, IAEA, INDC(NDS)-0833, 2021). A site's number counts its element's sites in the structure's order.", "Spin–orbit coupling is left out, which can move the gradients at and beside Hf. In our tests it moved some heavy elements' by next to nothing, and Bi's in Bi₂Se₃ by over half."], "caution": "Some of these results are doubtful; see the notes after them.", "structure": {"cell": {"a": 4.514, "c": 9.092}, "sites": [["Hf", "4c", 0, 0.5, 0], ["Hf", "4e", 0, 0, 0.2399], ["N", "2a", 0, 0, 0], ["N", "4d", 0, 0.5, 0.25]], "relaxed_in": "r²SCAN", "starting_structure": "a calculated one from the Alexandria database"}, "values": {"sites": {"Hf1": {"Vzz_1e21_V_per_m2": 12.9, "asymmetry": 0.3, "isotope": "177Hf", "quadrupole_coupling_size_MHz": 1048, "highest_NQR_line_MHz": 222}, "Hf2": {"Vzz_1e21_V_per_m2": -1.1, "asymmetry": 0.0, "isotope": "177Hf", "quadrupole_coupling_size_MHz": 89.8, "highest_NQR_line_MHz": 19.3}, "N1": {"Vzz_1e21_V_per_m2": 0.33, "asymmetry": 0.0, "Vzz_axis": "along c (towards a neighbouring Hf)", "isotope": "14N", "quadrupole_coupling_size_MHz": 0.165, "highest_NQR_line_MHz": 0.124}, "N2": {"Vzz_1e21_V_per_m2": -0.19, "asymmetry": 0.0, "Vzz_axis": "along c (towards a neighbouring Hf)", "isotope": "14N", "quadrupole_coupling_size_MHz": 0.094, "highest_NQR_line_MHz": 0.07}}}, "ground_state": {"method": "r²SCAN", "program": "dft", "energy_above_hull_meV_per_atom": 76, "magnetic_order": "none"}, "notes_on_the_results": {"notes": ["At N2, a coarser mesh of k-points changes the gradient by 17%.", "By Löwdin's projections, N1's p orbital along the axis of Vzz holds 1.39 electrons, and the two across it 1.40 each on average; N2's p orbital along the axis of Vzz holds 1.41 electrons, and the two across it 1.41 each on average. These counts move charge from anions to cations, so they compare only between sites with like neighbours, and to about 0.03 electron. In our tests an imbalance of under 0.2 electron followed the gradient poorly.", "At Hf1 and Hf2, a coarser mesh of k-points may change the gradient by up to a quarter, or by 0.04 × 10²¹ V/m² where it is small.", "The remaining notes are on the crystal's structure and ground state.", "Another structure of this formula, one from the Materials Project in space group R3m, lies 23 meV per atom below the crystal."]}, "run_times": {"this_property": ["r²SCAN single point with electric field gradients (7 atoms, 4,500 k-points): 14 s on 16 vCPUs (AMD EPYC).", "r²SCAN single point with electric field gradients (7 atoms, 2,025 k-points): 24 s on 4 vCPUs (AMD EPYC).", "r²SCAN single point (7 atoms, 972 k-points): 19 s on 4 vCPUs (AMD EPYC).", "Together these used 6.6 vCPU-minutes."]}}